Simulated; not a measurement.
{"formula": "Pt3In5Sn", "space_group": "C2/c", "property": "Mössbauer parameters", "of": {"nucleus": "119Sn"}, "method": {"name": "r²SCAN", "program": "dft", "known_error": "In our tests its isomer shifts missed 27 measured ones by 0.12 mm/s on average, and its splittings were typically a quarter off, and too large for tin(II)."}, "notes": ["The parameters are for atoms at rest. Velocities are for the γ ray of 23.87 keV. The splitting has the sign of eQVzz, for the excited level's tabulated quadrupole moment Q of −132 mb (Stone, IAEA, INDC(NDS)-0833, 2021).", "The isomer shift is against CaSnO₃ or SnO₂, from the density at the nucleus by a straight line that is fitted to the measured shifts of 27 sites. How well it ranks similar crystals hasn't been tested.", "Spin–orbit coupling is left out, which can move the gradients at and beside Pt, In and Sn. In our tests it moved some heavy elements' by next to nothing, and Bi's in Bi₂Se₃ by over half."], "values": {"sites": {"Sn": {"isomer_shift_mm_per_s": 1.76, "quadrupole_splitting_mm_per_s": 0.08, "Vzz_1e21_V_per_m2": -0.92, "asymmetry": 0.26, "Vzz_axis": "along c"}}}, "structure": {"cell": {"a": 14.341, "b": 6.413, "c": 9.035, "beta": 108.38}, "sites": [["Pt", "4a", 0, 0, 0], ["Pt", "8f", 0.164, 0.4941, 0.332], ["In", "4e", 0, 0.7476, 0.25], ["In", "8f", 0.1683, 0.2465, 0.0813], ["In", "8f", 0.1679, 0.2501, 0.5868], ["Sn", "4e", 0, 0.2452, 0.25]], "relaxed_in": "r²SCAN", "starting_structure": "a guess, made by putting other elements into another crystal's structure, and relaxing or resizing it with learned potentials"}, "ground_state": {"method": "r²SCAN", "program": "dft", "energy_above_hull_meV_per_atom": 0, "magnetic_order": "none"}, "notes_on_the_results": {"notes": ["At Sn, a coarser mesh of k-points changes the quadrupole splitting by 0.01 mm/s.", "By Löwdin's projections, Sn's valence shell holds 1.35 s and 2.53 p electrons, of which the p orbital along the axis of Vzz holds 0.85 electrons, and the two across it 0.84 each on average. These counts move charge from anions to cations, so they compare only between sites with like neighbours, and to about 0.03 electron. In our tests an imbalance of under 0.2 electron followed the gradient poorly. In a few test crystals an s electron was worth about +3.6 mm/s of shift, and a p electron −0.4."]}, "run_times": {"this_property": ["r²SCAN single point with electric field gradients, 2 runs (18 atoms): 23 s (240 k-points) and 33 s (480 k-points) on 16 vCPUs (AMD EPYC).", "r²SCAN single point (18 atoms, 240 k-points): 37 s on 16 vCPUs (AMD EPYC).", "Together these used 25 vCPU-minutes."]}}